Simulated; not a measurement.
{"formula": "C14H20MnN2O14", "space_group": "P-1", "property": "refractive index and optical absorption", "method": {"name": "r²SCAN+U+rVV10 by independent particles, moved to HSE06's gap, without excitons, local fields, phonons or spin–orbit coupling", "program": "dft", "known_error": "We have no test on magnets, and in our tests on 54 other crystals with direct gaps over 1.2 eV, it missed the refractive index measured below the gap by 3% on average."}, "notes": ["In a magnet one shift for all transitions is crude, and those within an ion's own shell, which colour many such crystals, are missing.", "The onsets share the error of HSE06's gap. In our tests on eight chalcogenides of divalent manganese, HSE06 missed the measured gap by 0.3 eV on average, and was about 1 eV too narrow in the one oxide.", "Coordinates of k are in the reciprocal axes of the conventional cell.", "The remaining notes are on the crystal's structure and ground state.", "In our tests on oxides of divalent Mn or Ni, the gap in r²SCAN with a U was mostly too narrow, by up to 1.8 eV.", "r²SCAN+U+rVV10 can choose the wrong magnetic order, or give one to a crystal that really has none."], "caution": "Some of these results are doubtful; see the notes after them.", "values": {"refractive_index_at_long_wavelengths": 1.72, "electronic_permittivity": 2.97, "refractive_index_at_589_nm": 1.78, "refractive_index_at_589_nm_by_polarisation": {"nearly perpendicular to the ac plane": 1.49, "at 42° from a": 1.86, "at 44° from c": 1.95}, "birefringence_at_long_wavelengths": 0.39, "birefringence_at_589_nm": 0.459, "abbe_number": null, "onset_of_direct_absorption_at_1_per_μm_eV": 3.75, "onset_above_band_gap_eV": 1.25, "onset_of_direct_absorption_at_10_per_μm_eV": 3.85, "direct_absorption_at_589_nm_per_μm": 0, "efficiency_of_an_ideal_solar_cell_0.5_μm_thick_by_direct_absorption_percent": 1.9}, "structure": {"cell": {"a": 7.229, "b": 7.186, "c": 10.471, "alpha": 90.79, "beta": 92.1, "gamma": 120.85}, "sites": [["N", "2i", 0.2196, 0.6873, 0.3038], ["H", "2i", 0.0824, 0.3105, 0.8261], ["H", "2i", 0.139, 0.8677, 0.8185], ["H", "2i", 0.1361, 0.2087, 0.5323], ["H", "2i", 0.1583, 0.7168, 0.5509], ["H", "2i", 0.2619, 0.4448, 0.9334], ["H", "2i", 0.2764, 0.8335, 0.9298], ["H", "2i", 0.392, 0.2646, 0.7147], ["H", "2i", 0.4168, 0.7788, 0.7304], ["H", "2i", 0.4959, 0.77, 0.047], ["H", "2i", 0.4472, 0.2328, 0.0935], ["Mn", "1a", 0, 0, 0], ["C", "2i", 0.1842, 0.1792, 0.2821], ["C", "2i", 0.2904, 0.2253, 0.5153], ["C", "2i", 0.3115, 0.7311, 0.5335], ["C", "2i", 0.3438, 0.2137, 0.3897], ["C", "2i", 0.3695, 0.7194, 0.4099], ["C", "2i", 0.433, 0.2581, 0.6169], ["C", "2i", 0.4577, 0.7661, 0.6336], ["O", "2i", 0.0275, 0.1986, 0.3077], ["O", "2i", 0.05, 0.6804, 0.3279], ["O", "2i", 0.1665, 0.2968, 0.8962], ["O", "2i", 0.2184, 0.1303, 0.1712], ["O", "2i", 0.2212, 0.9268, 0.9022], ["O", "2i", 0.2658, 0.6695, 0.195], ["O", "2i", 0.43, 0.7111, 0.9626]], "relaxed_in": "r²SCAN+U+rVV10 (U = 1.7 eV on Mn)", "starting_structure": "a measured one from the Crystallography Open Database"}, "ground_state": {"method": "r²SCAN+U+rVV10", "program": "dft", "energy_above_hull_meV_per_atom": 263, "magnetic_order": "ferromagnetic", "kind_of_order_is_decided_in_this_method": false}, "notes_on_the_results": {"notes": ["Every transition is moved up by 1.17 eV, which makes the least direct gap 2.52 eV, as in HSE06. The band gap in HSE06 is 2.49 eV, and without phonons nothing is absorbed between the two.", "The transition across r²SCAN+U+rVV10's least direct gap, at a point near k = (−0.26, 0.37, 0.08), is forbidden or nearly so: its Kane energy 2|p|²/m is under 0.01 eV. The first transition at that point whose mean Kane energy is 1 eV or more lies 2.08 eV higher.", "Direct absorption that is under 1 per μm, but can still matter in a thick piece, begins at the least direct gap of 2.52 eV.", "Some polarisation reaches 1 per μm at 2.59 eV, but from 2.66 to 3.73 eV none does, and only at 3.93 eV do they all. The first polarisation lies at 46° from c and the last nearly perpendicular to the ac plane, 61° apart. In between, the strongest absorption falls back to 0.00 per μm, at 3.06 eV.", "Up to 10 eV, the mean ε₂, smoothed by 0.1 eV, has 6 peaks, of which the lowest in energy and the most prominent are 3.0 at 4.4 eV, 1.7 at 6.0 eV, 3.2 at 6.5 eV and 1.2 at 8.7 eV.", "The mean index rises by 0.0547 from 656 to 486 nm, for an Abbe number of 14.2, which doesn't count, since the crystal absorbs at or near those wavelengths.", "Sunlight (AM1.5G) offers 6.3 mA/cm² above the band gap of 2.49 eV, of which a film 500 nm thick on a mirror, with no reflection at its front, absorbs 1.0. With only the radiative loss of a perfect absorber with that gap, a film's efficiency would be 1.9%.", "A weaker band lies below the main absorption, and the onset at 1 per μm may be either's.", "The remaining notes are on the crystal's structure and ground state.", "Its volume ends 7% smaller than in the measured structure from which it began. The calculation leaves out thermal and zero-point expansion.", "The magnetic order is undecided, since the lowest states are too close to rank with confidence. The spins lie 7.1 Å or more apart and hardly couple, so they would be paramagnetic at all but the lowest temperatures."]}, "run_times": {"this_property": ["HSE06 single point with band energies (51 atoms, 18 k-points, bands at 8 k-points, spin-polarised): 62 s on 16 vCPUs (AMD EPYC).", "r²SCAN+U+rVV10 single point with independent-particle optics (51 atoms, 108 k-points, 54-point k-mesh for the optics, 218 bands, k·p interpolation between the k-points, spin-polarised): 3.3 min on 16 vCPUs (Intel Xeon).", "r²SCAN+U+rVV10 single point with independent-particle optics (51 atoms, 108 k-points, 1 k-point for the optics, 66 empty bands, spin-polarised): 3.9 min on 16 vCPUs (Intel Xeon).", "Together these used 2.2 vCPU-hours."]}}